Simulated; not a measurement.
{"formula": "Y8GaGe5", "space_group": "I-4", "property": "Bader charges", "method": {"name": "r²SCAN, with Bader's analysis of the density", "program": "our DFT code", "known_error": "In our tests on over 100 crystals, our DFT code's and VASP's mean charges of an element differed by 0.01 e in the median, and by about 0.3 e at most, in perchlorates, where our DFT code's match a calculation with all the electrons."}, "notes": ["A Bader charge is not an oxidation state: in a salt it's usually smaller, and in an alloy it also counts how the atoms share the space.", "Our own script averages the atoms' charges, and gives any maximum of the density on a bond between two like atoms of a non-metal or metalloid to those atoms.", "Electrons between the atoms, as in an electride, count as an atom's unless the density has a maximum there."], "values": {"mean_charges_e": {"Y": 1.59, "Ga": -2.04, "Ge": -2.14}, "mean_basin_volumes_Å3": {"Y": 17.3, "Ga": 34.7, "Ge": 35.0}}, "structure": {"cell": {"a": 8.858, "c": 8.861}, "sites": [["Y", "8g", 0.0652, 0.3172, 0.9407], ["Y", "8g", 0.0661, 0.1858, 0.3105], ["Ga", "2a", 0, 0, 0], ["Ge", "2c", 0, 0.5, 0.25], ["Ge", "8g", 0.1259, 0.2497, 0.6257]], "relaxed_in": "r²SCAN", "starting_structure": "a calculated one from the Alexandria database"}, "ground_state": {"method": "r²SCAN", "program": "our DFT code", "energy_above_hull_meV_per_atom": 34, "magnetic_order": "none"}, "run_times": {"this_property": ["Our DFT code, r²SCAN single point with Bader charges (14 atoms, 256 k-points): 17 s on 16 vCPUs (AMD EPYC)."]}}